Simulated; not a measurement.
{"formula": "Sr2IrN", "space_group": "I-42d", "property": "Mössbauer parameters", "of": {"nucleus": "193Ir"}, "method": {"name": "r²SCAN+rVV10", "program": "dft", "known_error": "These runs use's own PAW data, which differ from the ground state's."}, "notes": ["Spin–orbit coupling is left out, which can move the gradients at and beside Ir. In our tests it moved some heavy elements' by next to nothing, and Bi's in Bi₂Se₃ by over half."], "caution": "The crystal's structure or ground state is in some doubt; see the notes after the results.", "values": {"sites": {"Ir": {"isomer_shift_mm_per_s": 1.88, "quadrupole_splitting_mm_per_s": -8.89, "Vzz_1e21_V_per_m2": -57.6, "asymmetry": 0, "Vzz_axis": "along c (towards a neighbouring N)"}}}, "structure": {"cell": {"a": 10.594, "c": 3.776}, "sites": [["Sr", "8d", 0.4517, 0.25, 0.125], ["Ir", "4a", 0, 0, 0], ["N", "4b", 0, 0, 0.5]], "relaxed_in": "r²SCAN+rVV10", "starting_structure": "a calculated one from the Open Quantum Materials Database"}, "ground_state": {"method": "r²SCAN+rVV10", "program": "dft", "energy_above_hull_meV_per_atom": 35, "magnetic_order": "none"}, "notes_on_the_results": {"notes": ["The parameters are for atoms at rest. Velocities are for the γ ray of 73 keV. The splitting has the sign of eQVzz, for the ground level's tabulated quadrupole moment Q of +751 mb (Stone, IAEA, INDC(NDS)-0833, 2021).", "By Löwdin's projections in the DFT code, Ir's d orbitals hold 7.78 electrons, and dxy + dx²−y² − (dxz + dyz)/2 − dz² is +0.86, with z along the axis of Vzz. These counts move charge from anions to cations, so they compare only between sites with like neighbours, and to about 0.03 electron. A positive imbalance makes Vzz more positive, but uneven p orbitals, which aren't counted, often outweigh it.", "The isomer shift is against Ir metal, from the density at the nucleus by a straight line that is fitted to the measured shifts of 7 sites. So few sites make the known error itself unsure, and five of them are complex ions, which we calculated in salts of our own choice.", "The remaining notes are on the crystal's structure and ground state.", "Another structure of this formula, one from Alexandria in space group P4/mmm, lies 28 meV per atom below the crystal."]}, "run_times": {"this_property": ["r²SCAN+rVV10 single point with electric field gradients (8 atoms, 2,187 k-points): 2.0 min on 4 vCPUs (Intel Xeon).", "r²SCAN+rVV10 single point with electric field gradients on a coarser k-mesh as a check (8 atoms, 1,029 k-points): 30 s on 4 vCPUs (Intel Xeon).", "r²SCAN+rVV10 single point (8 atoms, 648 k-points): 40 s on 4 vCPUs (AMD EPYC).", "Together these used 13 vCPU-minutes."]}}